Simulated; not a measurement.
{"formula": "GdSiO3(OH)", "space_group": "P2_1/c", "property": "relaxed structure and formation energy", "method": {"name": "r²SCAN", "program": "dft", "known_error": "On oxides and halides in our tests, it missed measured formation enthalpies by 0.07 eV per atom and volumes by 1% on average. Its competing phases and elements may have used any of our builds. Put on one zero, their energies agreed within 0.13 meV per atom in nine of ten, but about one magnetic run in fifty ended in another state."}, "notes": ["A learned potential took the relaxation's first steps, and DFT finished it. No distortion of lower symmetry was looked for, except any that an order of spins or orbitals brings, so the crystal may be unstable against one.", "The hull is built from a list of measured and predicted phases of these elements, in the same method. Most of those were relaxed by a learned potential and then loosely by DFT, which in a few left the potential's cell as it was.", "A label such as O1 counts that element's sites, in the structure's order.", "Our list of phases has no other structure of this formula, so none was compared.", "The gap in r²SCAN is typically 20 to 30% too narrow, by our tests.", "r²SCAN can choose the wrong magnetic order, or give one to a crystal that really has none."], "values": {"formation_energy_eV_per_atom": -2.908, "energy_above_hull_meV_per_atom": 22, "cohesive_energy_eV_per_atom": 6.11, "band_gap_eV": 4.88, "gap_is_direct": false, "least_direct_gap_eV": 4.9, "density_g_per_cm3": 5.17, "volume_Å3_per_atom": 11.49, "magnetic_order": "antiferromagnetic", "kind_of_order_is_decided_in_this_method": true, "net_moment_μB_per_formula_unit": 0.0, "dimensions_of_bonding": 3, "is_polar": false, "nearest_neighbours_Å": {"H–O": 0.97, "Si–O": 1.61, "Gd–O": 2.26}, "neighbours": {"Gd": "7 O at 2.26 to 2.56 Å [1 more O at 3.01 Å]", "H": "1 O at 0.97 Å, facing 1 O at 2.18 Å (O–H···O 136°)", "Si": "4 O (2 at 1.61, 1 at 1.62 and 1 at 1.70 Å) [SiO₄ tetrahedron, angles 104 to 118°]", "O1, O2 and O3": "1 Si at 1.61 to 1.62 Å and 2 Gd at 2.26 to 2.53 Å", "O4": "1 H at 0.97 Å, 1 Si at 1.70 Å and 1 Gd at 2.56 Å"}, "shortest_distances_of_other_pairs_Å": {"Gd–Si": 3.06, "Gd–Gd": 3.6, "Si–Si": 3.79}, "lowest_mixture_of_other_formulas": [{"formula": "Gd2Si2O7", "space_group": "P-1", "share_of_atoms": 0.786, "formation_energy_eV_per_atom": -3.444, "structure_is_from": "the Materials Project"}, {"formula": "H2O", "space_group": "Cmc2_1", "share_of_atoms": 0.214, "formation_energy_eV_per_atom": -1.045, "structure_is_from": "the Materials Project"}], "energy_above_that_mixture_meV_per_atom": 22}, "structure": {"cell": {"a": 7.911, "b": 6.396, "c": 6.938, "beta": 113.55}, "sites": [["Gd", "4e", 0.2175, 0.1345, 0.1126], ["H", "4e", 0.452, 0.6801, 0.8735], ["Si", "4e", 0.2414, 0.6116, 0.1297], ["O", "4e", 0.0872, 0.7072, 0.5508], ["O", "4e", 0.2221, 0.0546, 0.7945], ["O", "4e", 0.2711, 0.0296, 0.4519], ["O", "4e", 0.4436, 0.7425, 0.2492]], "relaxed_in": "r²SCAN", "before_relaxation": {"source": "a calculated one from the Open Quantum Materials Database", "space_group": "P2_1/c", "cell": {"a": 7.691, "b": 6.475, "c": 6.87, "beta": 111.75}, "sites": [["Gd", "4e", 0.2134, 0.1363, 0.1165], ["H", "4e", 0.454, 0.6795, 0.8784], ["Si", "4e", 0.2437, 0.6091, 0.1353], ["O", "4e", 0.0928, 0.7047, 0.5577], ["O", "4e", 0.2095, 0.0593, 0.7926], ["O", "4e", 0.2781, 0.0294, 0.4544], ["O", "4e", 0.4529, 0.7275, 0.2637]]}}, "notes_on_the_results": {"notes": ["Through its 7 O, Gd shares edges with 3 Gd and 1 Si, and corners with 5 Si. Through its 4 O, Si shares an edge with 1 Gd, and corners with 5 Gd.", "The formation energy is relative to ferromagnetic hcp Gd, H₂ molecules, diamond Si and O₂ molecules.", "The band gap is indirect, from the zone-boundary point k = (0, 0.5, 0) to Γ. The least direct gap lies at the zone-boundary point k = (0, 0.5, 0). Here k is in the reciprocal axes of the conventional cell."]}, "run_times": {"relaxation_and_ground_state": ["The learned potential PET-OMat, first guess at the structure, which DFT may not use (28 atoms): 13 s on 4 vCPUs (AMD EPYC).", "r²SCAN single point, 15 runs (spin-polarised): from 5 s (28 atoms, 30 k-points) to 70 s (28 atoms, 120 k-points) on 16 vCPUs, summing to 4.8 min.", "r²SCAN single point, 6 runs (28 atoms, spin-polarised, light settings): from 23 s (24 k-points) to 52 s (3×3×3 k-mesh) on 4 vCPUs (Intel Xeon), summing to 3.8 min.", "r²SCAN relaxation (28 atoms, 30 k-points, spin-polarised, 6 steps): 27 s on 16 vCPUs (Intel Xeon).", "r²SCAN single point with band energies, 2 runs (28 atoms, 120 k-points, spin-polarised): 50 s (bands at 22 k-points) and 85 s (bands at 76 k-points) on 16 vCPUs (Intel Xeon).", "Together these used 2.3 vCPU-hours."]}}